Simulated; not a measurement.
{"material": "ZrIr₃ on c-BN(001)", "family": "contacts to nitride semiconductors", "design": {"semiconductor": "c-BN", "face": "(001)", "contact": "ZrIr3"}, "name": "ZrIr₃ on c-BN(001)", "semiconductor": "c-BN", "semiconductor_face": "(001)", "contact": "ZrIr3", "contact_structure": "relaxed from COD 1523584", "contact_space_group": "Pm-3m", "spin": "none, so any magnetic order is left out", "terminating_element": null, "segregated_element": null, "method": "Periodic cells of alternating semiconductor and contact, each with two interfaces and its own orientation of the contact, which takes the strain. The learned potential PET-MAD chose each cell's endings and arrangement. Our DFT code then relaxed all but the semiconductor's middle in r²SCAN (PAW, 480 eV). A barrier joins r²SCAN's Fermi level to the bulk's HSE06 band edges through the electrostatic potential in that middle, with spin–orbit coupling in the valence edge. It and the interface energy are means of the cell's two interfaces. The interface energy is against the bulk semiconductor and the strained contact, whose strain energy is the learned potential's, at the chemical potentials given, which are in the middle of any range that is left free, and against the pure element for any added atoms. That with no reservoir has each cell at the potentials that favour it least, of those that the two crystals allow. A relaxation has settled once its forces are under 0.12 eV/Å and the next step promises under 0.03 eV, or once they are under 0.35 eV/Å and two steps have gained under 0.03 eV.", "check_against_measurements": {"summary": "This method failed its comparison with measurements on such contacts. Against published electron barriers of 13 contacts on GaN and AlN, it was 1.16 eV off (root mean square), though studies of n-type and p-type layers differ by more than that among themselves. Within one study, the difference between two contacts was 1.00 eV off, which is worse than the 0.42 eV of predicting none. AlGaN₂, BN, most compounds and interface energies are unchecked. That comparison came before the search was made to favour stoichiometric faces, and a rerun of most of its cases was still worse than predicting none. The calculated gaps of GaN and AlN are 3.15 and 5.61 eV, against a measured 3.43 (Liu et al., MRS Proceedings) and 6.02 (Physical Review B 82, 075208, 2010). So these values are this method's, and aren't known to be a real contact's.", "properties": {}}, "notes": ["with one cell, the barrier is that of the arrangement found, and another search could give a different one", "every interface is clean and at 0 K; the search lets the outer 3 to 4 Å of each crystal mix, which for a reactive metal can take up most or all of the contact, as that may be only 11 Å thick", "the search is short and can miss the lowest arrangement, and the barriers have no image lowering or band bending", "the k-mesh is shifted to leave out the zone's centre, so states at a band's very edge aren't sampled; a negative barrier means that the Fermi level lies in the band, and its size is rough", "VASP supplied the band edges' small steps from the k-mesh to the true extrema, and the spin–orbit shift", "in choosing the cells, any more or less N than a stoichiometric face has was priced at whichever end of the semiconductor's range of chemical potentials favours it least"], "electron_barrier_eV": 3.79, "hole_barrier_eV": 2.0, "hse06_band_gap_eV": 5.78, "interface_energy_J_per_m2": 3.61, "interface_energy_with_no_reservoir_J_per_m2": 4.46, "values_are": "means over the cells", "cells_without_a_result": 0, "barrier_standard_error_eV": 0.27, "barrier_standard_error_is": "from the 0.27 eV by which such a contact's cells usually scatter", "chemical_potentials_against_the_elements_eV": {"B": -1.32, "N": -1.32, "Zr": -1.61, "Ir": -0.54}, "cells": [{"contact_face": "(100)", "contact_strains_percent": [2.1, 2.1], "area_angstrom2": 32.6, "formula": "B41Ir20N40Zr8", "electron_barrier_eV": 3.79, "hole_barrier_eV": 2.0, "interface_energy_J_per_m2": 3.61, "k_mesh": [6, 6, 1], "largest_force_eV_per_angstrom": 0.33, "relaxation_settled": true, "thickest_mixed_layer_angstrom": 0.0, "contact_atoms": 28, "contact_atoms_over_3.6_angstrom_from_the_semiconductors": 18, "structure_from_the_learned_potential": {"lattice_angstrom": [[2.555, 5.11, 0.0], [-5.11, 2.555, 0.0], [1.286, 1.511, 28.9]], "species": ["Ir", "Ir", "Ir", "Ir", "Ir", "Ir", "Zr", "Zr", "B", "B", "B", "N", "N", "N", "N", "N", "B", "B", "B", "B", "B", "N", "N", "N", "N", "N", "B", "B", "B", "B", "B", "N", "N", "N", "N", "N", "B", "B", "B", "B", "B", "N", "N", "N", "N", "N", "B", "B", "B", "B", "B", "N", "N", "N", "N", "N", "B", "B", "B", "B", "B", "N", "N", "N", "N", "N", "B", "B", "B", "B", "B", "N", "N", "N", "N", "N", "B", "B", "B", "B", "B", "N", "N", "N", "N", "N", "B", "B", "B", "Zr", "Zr", "Ir", "Ir", "Ir", "Ir", "Ir", "Ir", "Zr", "Zr", "Ir", "Ir", "Ir", "Ir", "Ir", "Ir", "Zr", "Zr", "Ir", "Ir"], "cartesian_positions_angstrom": [[0.547, 1.863, -10.545], [-0.81, 5.604, -10.552], [-1.976, 3.138, -10.545], [1.769, 4.304, -10.544], [-3.937, 2.506, -8.863], [-0.112, 3.612, -8.648], [-1.528, 1.075, -8.666], [-2.559, 5.066, -8.263], [-4.906, 2.518, -7.083], [-2.785, 2.576, -7.081], [0.018, 2.516, -7.017], [-2.524, 1.332, -6.336], [-2.562, 6.416, -6.313], [-2.572, 3.819, -6.315], [-0.03, 1.246, -6.307], [-0.009, 3.746, -6.29], [-1.267, 6.353, -5.456], [-1.294, 3.842, -5.443], [1.285, 3.849, -5.442], [-1.325, 1.278, -5.397], [-3.789, 3.84, -5.371], [-1.275, 5.106, -4.527], [1.26, 5.109, -4.512], [1.279, 2.56, -4.509], [-3.831, 2.549, -4.507], [-1.28, 2.558, -4.497], [-0.005, 5.105, -3.612], [-2.555, 2.553, -3.604], [-2.551, 5.115, -3.612], [-0.002, 0.0, -3.613], [-0.004, 2.558, -3.607], [0.0, 6.387, -2.71], [-2.555, 3.832, -2.71], [-2.555, 6.387, -2.71], [0.0, 1.278, -2.71], [0.0, 3.832, -2.71], [1.278, 3.832, -1.807], [-1.278, 1.278, -1.807], [-1.278, 3.832, -1.807], [-1.278, 6.387, -1.807], [-3.832, 3.832, -1.807], [1.278, 5.11, -0.903], [-1.278, 2.555, -0.903], [-1.278, 5.11, -0.903], [-3.832, 2.555, -0.903], [-3.832, 5.11, -0.903], [-2.555, 5.11, 0.0], [0.0, 0.0, 0.0], [0.0, 2.555, 0.0], [0.0, 5.11, 0.0], [-2.555, 2.555, 0.0], [-2.555, 6.387, 0.903], [0.0, 1.278, 0.903], [0.0, 3.832, 0.903], [0.0, 6.387, 0.903], [-2.555, 3.832, 0.903], [-1.278, 3.832, 1.807], [-1.278, 6.387, 1.807], [-3.832, 3.832, 1.807], [1.278, 3.832, 1.807], [-1.278, 1.278, 1.807], [-1.278, 5.11, 2.71], [-3.832, 2.555, 2.71], [-3.832, 5.11, 2.71], [1.278, 5.11, 2.71], [-1.278, 2.555, 2.71], [0.005, 2.548, 3.611], [0.004, 5.111, 3.606], [-2.556, 2.554, 3.603], [-2.554, 5.11, 3.612], [-0.004, 0.001, 3.61], [-2.553, 1.277, 4.493], [-2.558, 3.828, 4.503], [0.008, 3.827, 4.504], [-2.552, 6.4, 4.508], [-0.002, 1.27, 4.521], [-1.267, 3.787, 5.366], [-1.276, 6.435, 5.395], [1.298, 3.824, 5.439], [-1.264, 1.291, 5.437], [-3.864, 3.818, 5.452], [1.197, 5.117, 6.285], [-1.303, 5.135, 6.303], [-3.8, 5.114, 6.309], [-1.286, 2.57, 6.311], [-3.772, 2.52, 6.333], [-0.032, 5.096, 7.011], [-2.529, 2.78, 7.075], [-2.59, 4.903, 7.079], [-0.033, 2.551, 8.26], [-1.486, 6.64, 8.655], [1.053, 5.224, 8.651], [-2.599, 3.934, 8.858], [-3.361, 5.895, 10.54], [-1.978, 1.978, 10.541], [-4.616, 3.364, 10.547], [-0.694, 4.563, 10.54], [-0.132, 2.696, 12.536], [-1.378, 6.498, 12.476], [1.181, 5.229, 12.543], [-2.672, 3.956, 12.469], [-3.303, 5.856, 14.44], [-2.035, 2.054, 14.454], [-0.764, 4.59, 14.452], [-4.566, 3.322, 14.444], [-0.097, 2.685, 16.419], [-1.415, 6.503, 16.358], [1.162, 5.244, 16.352], [-2.67, 3.95, 16.431]]}, "structure_relaxed_in_r2scan": {"lattice_angstrom": [[2.555, 5.11, 0.0], [-5.11, 2.555, 0.0], [1.274, 1.544, 28.751]], "species": ["Ir", "Ir", "Ir", "Ir", "Ir", "Ir", "Zr", "Zr", "B", "B", "B", "N", "N", "N", "N", "N", "B", "B", "B", "B", "B", "N", "N", "N", "N", "N", "B", "B", "B", "B", "B", "N", "N", "N", "N", "N", "B", "B", "B", "B", "B", "N", "N", "N", "N", "N", "B", "B", "B", "B", "B", "N", "N", "N", "N", "N", "B", "B", "B", "B", "B", "N", "N", "N", "N", "N", "B", "B", "B", "B", "B", "N", "N", "N", "N", "N", "B", "B", "B", "B", "B", "N", "N", "N", "N", "N", "B", "B", "B", "Zr", "Zr", "Ir", "Ir", "Ir", "Ir", "Ir", "Ir", "Zr", "Zr", "Ir", "Ir", "Ir", "Ir", "Ir", "Ir", "Zr", "Zr", "Ir", "Ir"], "cartesian_positions_angstrom": [[0.544, 1.825, -10.508], [-0.822, 5.575, -10.494], [-1.979, 3.071, -10.507], [1.769, 4.238, -10.481], [-3.943, 2.479, -8.852], [-0.142, 3.574, -8.651], [-1.539, 1.043, -8.647], [-2.548, 5.039, -8.254], [-4.896, 2.506, -7.07], [-2.736, 2.592, -7.064], [-0.013, 2.501, -7.013], [-2.508, 1.332, -6.351], [-2.559, 6.412, -6.323], [-2.577, 3.827, -6.304], [-0.02, 1.232, -6.297], [-0.008, 3.737, -6.318], [-1.256, 6.352, -5.466], [-1.294, 3.841, -5.442], [1.288, 3.846, -5.45], [-1.322, 1.278, -5.397], [-3.792, 3.844, -5.37], [-1.27, 5.108, -4.53], [1.262, 5.112, -4.518], [1.281, 2.561, -4.509], [-3.831, 2.554, -4.509], [-1.276, 2.555, -4.496], [-0.002, 5.108, -3.616], [-2.556, 2.551, -3.608], [-2.547, 5.115, -3.616], [-0.002, -0.003, -3.617], [-0.003, 2.558, -3.608], [0.0, 6.387, -2.71], [-2.555, 3.832, -2.71], [-2.555, 6.387, -2.71], [0.0, 1.278, -2.71], [0.0, 3.832, -2.71], [1.278, 3.832, -1.807], [-1.278, 1.278, -1.807], [-1.278, 3.832, -1.807], [-1.278, 6.387, -1.807], [-3.832, 3.832, -1.807], [1.278, 5.11, -0.903], [-1.278, 2.555, -0.903], [-1.278, 5.11, -0.903], [-3.832, 2.555, -0.903], [-3.832, 5.11, -0.903], [-2.555, 5.11, 0.0], [0.0, 0.0, 0.0], [0.0, 2.555, 0.0], [0.0, 5.11, 0.0], [-2.555, 2.555, 0.0], [-2.555, 6.387, 0.903], [0.0, 1.278, 0.903], [0.0, 3.832, 0.903], [0.0, 6.387, 0.903], [-2.555, 3.832, 0.903], [-1.278, 3.832, 1.807], [-1.278, 6.387, 1.807], [-3.832, 3.832, 1.807], [1.278, 3.832, 1.807], [-1.278, 1.278, 1.807], [-1.278, 5.11, 2.71], [-3.832, 2.555, 2.71], [-3.832, 5.11, 2.71], [1.278, 5.11, 2.71], [-1.278, 2.555, 2.71], [0.004, 2.547, 3.616], [0.003, 5.118, 3.608], [-2.558, 2.559, 3.605], [-2.557, 5.114, 3.617], [-0.002, 0.0, 3.612], [-2.553, 1.281, 4.498], [-2.553, 3.831, 4.511], [-0.001, 3.832, 4.507], [-2.561, 6.406, 4.521], [0.001, 1.266, 4.529], [-1.267, 3.796, 5.377], [-1.279, 6.435, 5.393], [1.283, 3.823, 5.449], [-1.266, 1.298, 5.441], [-3.866, 3.818, 5.464], [1.181, 5.12, 6.314], [-1.322, 5.137, 6.298], [-3.804, 5.118, 6.325], [-1.284, 2.577, 6.306], [-3.78, 2.513, 6.345], [-0.053, 5.127, 7.014], [-2.52, 2.744, 7.062], [-2.6, 4.901, 7.072], [-0.068, 2.552, 8.255], [-1.506, 6.655, 8.647], [1.023, 5.257, 8.649], [-2.622, 3.951, 8.854], [-3.417, 5.901, 10.481], [-2.031, 1.983, 10.509], [-4.642, 3.388, 10.491], [-0.726, 4.579, 10.51], [-0.134, 2.696, 12.473], [-1.413, 6.509, 12.411], [1.176, 5.238, 12.486], [-2.67, 3.964, 12.435], [-3.328, 5.867, 14.362], [-2.055, 2.059, 14.364], [-0.775, 4.595, 14.392], [-4.584, 3.324, 14.389], [-0.122, 2.68, 16.343], [-1.418, 6.512, 16.28], [1.153, 5.27, 16.267], [-2.689, 3.983, 16.317]]}}], "notes_on_the_results": {"notes": ["the search could add or remove atoms at the chemical potentials given, as if from a reservoir, and the interface energy includes what that gained; had the two crystals been their only source, with pure elements left over, the same cells would give 4.46 J/m², or less if those elements reacted in turn"]}, "run_times": ["structure search with the learned potential PET-MAD (109 atoms): 1,096 s on 16 vCPUs (AMD EPYC).", "r²SCAN relaxation in our DFT code (109 atoms): 68 s on 16 vCPUs (AMD EPYC).", "r²SCAN single point in our DFT code (109 atoms): 360 s on 16 vCPUs (AMD EPYC)."]}